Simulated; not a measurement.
{"formula": "Sr2MnRh2", "space_group": "Immm", "property": "magnetocrystalline anisotropy and orbital moments", "method": {"name": "r²SCAN with spin–orbit coupling, in the projected form, by second variation, summed by tetrahedra", "program": "dft", "known_error": "On 20 ferromagnetic metals in our tests, given their measured structures and orders, it had the measured easy direction for 16 and the anisotropy constant within a factor of two for 10, but another order can reverse its sign. r²SCAN has no unique form for spins that can tilt. On 60 random magnets with small cells, in the DFT code but with smearing, older PAW data and coarser k-meshes, the spin–orbit part in its multicollinear form, which we trust less, differed from the projected form's by a median of 21%, and had the other sign for 6. In the projected form, second variation came within 10% of self-consistent runs for 56 of the 58 of those that had both."}, "notes": ["The anisotropy is for 0 K, and includes the dipolar energy. We haven't tested the orbital moments against measurements.", "The remaining notes are on the crystal's structure and ground state.", "r²SCAN can give a metal moments that are too large, or that the real one lacks, and can choose the wrong order."], "structure": {"cell": {"a": 4.163, "b": 5.882, "c": 9.441}, "sites": [["Sr", "4i", 0, 0, 0.3026], ["Mn", "2b", 0, 0.5, 0.5], ["Rh", "4g", 0, 0.2534, 0]], "relaxed_in": "r²SCAN", "starting_structure": "a calculated one from the Alexandria database"}, "values": {"anisotropy_constant_MJ_per_m3": 0.96, "anisotropy_energy_meV_per_magnetic_atom": 0.7, "easy_axis": "c", "hard_axis": "[1 0.39 0]", "direction_is_clear_of_the_k_point_error": true, "orbital_moments_μB": {"spins along c": {"Mn": 0.032}, "spins along [−0.78 1 0]": {"Mn": 0.02}}}, "ground_state": {"method": "r²SCAN", "program": "dft", "energy_above_hull_meV_per_atom": 12, "magnetic_order": "antiferromagnetic"}, "notes_on_the_results": {"notes": ["In the calculated order, spins are opposed in all of the Mn–Mn pairs at 4.16 Å and in all at 5.88 Å. The real crystal's pattern can be another.", "Spin–orbit coupling is added to the collinear state by second variation. In r²SCAN the spin moments within atomic spheres are Mn ±3.95 μB.", "The easiest direction is c. Spins along [−0.78 1 0] cost 0.70 meV per magnetic atom more, and along [1 0.39 0], the hardest, 0.79. The barrier between the first two is K = 0.96 MJ/m³, to within about 0.02 from the k-points and how they are summed. The order has less symmetry than the crystal, and this is for the domain whose spins are reversed by the shortest step along [1 −1 1] and kept by that along [111].", "In meV per magnetic atom, the energy along [−0.78 1 0] less that along c is made of +0.67 from spin–orbit coupling in second variation with smearing, +0.00 from removing the smearing and +0.03 from the dipolar fields between the atoms (without a sample's shape). Half the change in each element's spin–orbit energy is Sr +0.00, Mn +0.28, Rh +0.36. That splits what two elements cause together equally between them, and would add up to the first part if second order were exact.", "Orbital moments are means over a site's atoms, projected on orthogonalised (Löwdin) atomic orbitals, in second variation, and positive where parallel to the atom's spin.", "The dipolar part is summed over the spin density of the run without spin–orbit coupling. It leaves out each atom's field on itself, taking an atom to be all the points that lie nearest to it. With touching spheres as the atoms, it would be +0.04 meV per magnetic atom, in place of +0.03.", "In its projected form, r²SCAN sees the spin density only along the direction that is being tested, so a tilt of the spins away from that direction has no exchange field.", "The finest k-mesh has 1,400 points. The directions' energies are summed on it by tetrahedra, which have no smearing but converge more slowly with the k-mesh. The density, the spin and orbital moments and the elements' shares have a Gaussian smearing of 0.1 eV. The PAW data and the cutoff, of 528 eV, are the defaults of the DFT code."]}, "run_times": {"this_property": ["r²SCAN single point (10 atoms, 175 k-points, spin-polarised): 37 s on 8 vCPUs (Intel Xeon).", "NumPy and SciPy, dipolar sum over the spin density: 7 s on 8 vCPUs (Intel Xeon).", "r²SCAN single point with force-theorem magnetic anisotropy, continued from the converged state (10 atoms, 175 k-points, 1,400-point k-mesh for the non-self-consistent bands, spin-polarised): 9.4 min on 8 vCPUs (Intel Xeon).", "Together these used 81 vCPU-minutes."]}}